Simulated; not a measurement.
{"formula": "SrTiSi2O7", "space_group": "C2", "property": "refractive index and optical absorption", "method": {"name": "r²SCAN by independent particles, moved to HSE06's gap, without excitons, local fields, phonons or spin–orbit coupling", "program": "dft", "known_error": "In our tests on 54 crystals with direct gaps over 1.2 eV, it missed the refractive index measured below the gap by 3% on average, while Abbe numbers were about a quarter too high, and absorption near the edge was often only half the measured."}, "notes": ["The onsets share the error of HSE06's gap. In our tests on 35 oxides of early transition metals to which it gave over 4 eV, HSE06's gap was always wider than the measured one, mostly an edge of absorption, by 1.0 eV on average.", "The remaining notes are on the crystal's structure and ground state.", "In a wide-gap oxide of Ti, V, Nb, Ta, Mo or W, the gap in r²SCAN is typically 0 to 15% below the measured edge of absorption, by our tests."], "values": {"refractive_index_at_long_wavelengths": 1.85, "electronic_permittivity": 3.42, "refractive_index_at_589_nm": 1.89, "refractive_index_at_589_nm_by_polarisation": {"nearly perpendicular to the ab plane": 1.87, "along b": 1.88, "at 3° from a": 1.91}, "birefringence_at_long_wavelengths": 0.039, "birefringence_at_589_nm": 0.042, "abbe_number": 31, "onset_of_direct_absorption_at_1_per_μm_eV": 4.77, "onset_above_band_gap_eV": 0.1, "onset_of_direct_absorption_at_10_per_μm_eV": 4.97, "direct_absorption_at_589_nm_per_μm": 0, "efficiency_of_an_ideal_solar_cell_0.5_μm_thick_by_direct_absorption_percent": 0.0}, "structure": {"cell": {"a": 6.864, "b": 8.371, "c": 4.607, "beta": 99.07}, "sites": [["Sr", "2a", 0, 0, 0], ["Ti", "2a", 0, 0.5924, 0], ["Si", "4c", 0.213, 0.2688, 0.4289], ["O", "2b", 0, 0.1934, 0.5], ["O", "4c", 0.1358, 0.774, 0.2694], ["O", "4c", 0.1644, 0.4338, 0.2402], ["O", "4c", 0.2075, 0.6339, 0.7809]], "relaxed_in": "r²SCAN", "starting_structure": "a calculated one from the Alexandria database"}, "ground_state": {"method": "r²SCAN", "program": "dft", "energy_above_hull_meV_per_atom": 59, "magnetic_order": "none"}, "notes_on_the_results": {"notes": ["Every transition is moved up by 1.34 eV, which makes the least direct gap 4.67 eV, as in HSE06. That is also its band gap.", "The transition across r²SCAN's least direct gap, at Γ, is weak: its Kane energy 2|p|²/m is 0.08 eV, as a mean over polarisations. The first transition at that point whose mean Kane energy is 1 eV or more lies 2.96 eV higher.", "Some polarisation reaches 1 per μm at 4.69 eV, and at 4.88 eV all of them do, a spread of 0.19 eV. The first polarisation lies at 13° from c and the last along b, 90° apart.", "Up to 12 eV, the mean ε₂, smoothed by 0.1 eV, has peaks of 3.6 at 5.4 eV, 3.1 at 6.4 eV and 1.8 at 7.2 eV.", "The remaining notes are on the crystal's structure and ground state.", "Another structure of this formula, one from the Materials Project in space group Cmcm, lies 46 meV per atom below the crystal."]}, "run_times": {"this_property": ["HSE06 single point with band energies (11 atoms, 48 k-points, bands at 5 k-points): 18 s on 16 vCPUs (Intel Xeon).", "r²SCAN single point with independent-particle optics (11 atoms, 144 k-points, 72-point k-mesh for the optics, 77 bands, k·p interpolation between the k-points): 80 s on 4 vCPUs (Intel Xeon).", "r²SCAN single point with independent-particle optics (11 atoms, 144 k-points, 1 k-point for the optics, 27 empty bands): 43 s on 4 vCPUs (Intel Xeon).", "Together these used 13 vCPU-minutes."]}}